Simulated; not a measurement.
{"formula": "Ba2BiSb", "space_group": "Amm2", "property": "relaxed structure and formation energy", "method": {"name": "r²SCAN+rVV10", "program": "dft"}, "notes": ["A learned potential took the relaxation's first steps, and DFT finished it. No distortion of lower symmetry was looked for, except any that an order of spins or orbitals brings, so the crystal may be unstable against one.", "The values with spin–orbit coupling rest on a further run, with no atom moved. All the others leave it out.", "The hull is built from a list of measured and predicted phases of these elements, in the same method. Most of those were relaxed by a learned potential and then loosely by DFT, which in a few left the potential's cell as it was.", "Without spin–orbit coupling, which lowers free atoms of Tl, Pb, Bi and Po, the cohesive energy is too high.", "The states at the Fermi level are averaged over about 0.1 eV.", "A label such as Ba1 counts that element's sites, in the structure's order.", "The formation energy is relative to bcc Ba, rhombohedral Bi and rhombohedral Sb.", "Our list of phases has no other structure of this formula, so none was compared."], "structure": {"cell": {"a": 7.31, "b": 4.83, "c": 18.382}, "sites": [["Ba", "2a", 0, 0, 0], ["Ba", "2a", 0, 0, 0.2465], ["Ba", "2b", 0.5, 0, 0.0443], ["Ba", "2b", 0.5, 0, 0.7908], ["Bi", "4c", 0.2884, 0, 0.4047], ["Sb", "4c", 0.199, 0, 0.6352]], "relaxed_in": "r²SCAN+rVV10", "before_relaxation": {"source": "a calculated one from the Alexandria database", "space_group": "Amm2", "cell": {"a": 7.47, "b": 4.862, "c": 18.524}, "sites": [["Ba", "2a", 0, 0, 0], ["Ba", "2a", 0, 0, 0.2464], ["Ba", "2b", 0.5, 0, 0.0458], ["Ba", "2b", 0.5, 0, 0.7899], ["Bi", "4c", 0.29, 0, 0.405], ["Sb", "4c", 0.1982, 0, 0.6348]]}}, "values": {"formation_energy_eV_per_atom": -1.103, "energy_above_hull_meV_per_atom": 73, "cohesive_energy_eV_per_atom": 3.55, "band_gap_eV": 0.0, "states_at_fermi_level_per_eV_per_atom": 0.25, "unenhanced_sommerfeld_coefficient_mJ_per_K2_per_mol_of_atoms": 0.6, "density_g_per_cm3": 6.2, "volume_Å3_per_atom": 40.56, "magnetic_order": "none", "formation_energy_with_spin_orbit_eV_per_atom": -1.107, "band_gap_with_spin_orbit_eV": 0.0, "states_at_fermi_level_with_spin_orbit_per_eV_per_atom": 0.31, "dimensions_of_bonding": 3, "is_polar": true, "nearest_neighbours_Å": {"Sb–Sb": 2.91, "Bi–Bi": 3.09, "Ba–Sb": 3.48, "Ba–Bi": 3.55}, "neighbours": {"Ba1": "4 Bi at 3.65 Å, 2 Ba at 3.74 Å and 4 Sb at 3.76 Å", "Ba2": "4 Sb at 3.48 Å, 2 Bi at 3.59 Å and 5 Ba (4 at 4.46 and 1 at 4.53 Å)", "Ba3": "4 Sb at 3.67 Å, 2 Ba at 3.74 Å and 4 Bi at 3.85 Å", "Ba4": "4 Bi at 3.55 Å, 2 Sb at 3.61 Å and 4 Ba at 4.46 Å", "Bi": "1 Bi at 3.09 Å and 7 Ba at 3.55 to 3.85 Å", "Sb": "1 Sb at 2.91 Å and 7 Ba at 3.48 to 3.76 Å"}, "lowest_mixture_of_other_formulas": [{"formula": "Ba5Sb4", "space_group": "Cmce", "share_of_atoms": 0.562, "formation_energy_eV_per_atom": -1.316, "structure_is_from": "the Materials Project"}, {"formula": "Ba2Bi3", "space_group": "Immm", "share_of_atoms": 0.337, "formation_energy_eV_per_atom": -0.952, "structure_is_from": "the Materials Project"}, {"formula": "Ba11Bi10", "space_group": "Immm", "share_of_atoms": 0.101, "formation_energy_eV_per_atom": -1.142, "structure_is_by_analogy": true}], "energy_above_that_mixture_meV_per_atom": 73}, "notes_on_the_results": {"notes": ["No moments survive from a start with parallel spins.", "It has no gap, as the valence and conduction bands overlap, by at least 0.44 eV.", "With spin–orbit coupling it has no gap, as the valence and conduction bands overlap by at least 0.39 eV. Without it there is none, as they overlap by at least 0.44 eV. The two overlaps come from different k-points, so a change in them needn't all be the coupling's."], "on_the_method": {"known_error": "On compounds with a large volume per atom in our tests, it missed measured formation enthalpies by 0.06 eV per atom and volumes by 1.7% on average. Its competing phases and elements may have used any of our builds. Put on one zero, their energies agreed within 0.13 meV per atom in nine of ten, but about one magnetic run in fifty ended in another state."}}, "run_times": {"relaxation_and_ground_state": ["The learned potential PET-MAD, first guess at the structure, which DFT may not use (8 atoms): 19 s on 4 vCPUs (AMD EPYC).", "r²SCAN+rVV10 single point, 2 runs (8 atoms): 8 s (135 k-points, light settings) and 18 s (36 k-points, spin-polarised) on 4 vCPUs (AMD EPYC).", "r²SCAN+rVV10 single point (8 atoms, 135 k-points, spin-polarised, light settings): 10 s on 16 vCPUs (AMD EPYC).", "r²SCAN+rVV10 relaxation, 3 runs (8 atoms): from 17 s (60 k-points, 7 steps) to 31 s (320 k-points, 5 steps) on 16 vCPUs (AMD EPYC), summing to 65 s.", "r²SCAN+rVV10 single point with band energies, 2 runs (8 atoms, 162 k-points): 16 s (bands at 152 k-points) and 26 s (bands at 418 k-points) on 16 vCPUs (AMD EPYC).", "r²SCAN+rVV10 single point with band energies (8 atoms, 162 k-points, bands at 15 k-points): 14 s on 4 vCPUs (AMD EPYC).", "r²SCAN+rVV10 single point with density of states (8 atoms, 72 k-points, 576-point k-mesh for the density of states): 17 s on 16 vCPUs (AMD EPYC).", "r²SCAN+rVV10+SOC single point with density of states (8 atoms, 72 k-points, 576-point k-mesh for the density of states): 44 s on 16 vCPUs (AMD EPYC).", "r²SCAN+rVV10+SOC single point with band energies (8 atoms, 72 k-points, bands at 12 k-points): 20 s on 16 vCPUs (AMD EPYC).", "Together these used 57 vCPU-minutes."]}}